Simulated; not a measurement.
{"formula": "Rb3PO4", "space_group": "Pnma", "property": "band gap under pressure", "method": {"name": "r²SCAN, from cells of slightly less and more volume with the shape and atoms relaxed, at 0 K", "program": "dft", "known_error": "In our tests of r²SCAN on nine mostly stiff crystals without moments, the gap's dE/d ln V was on average 1.0 eV from the measured one and its dE/dP 7 meV per GPa, though a soft crystal's error per GPa can be many times that."}, "notes": ["The remaining notes are on the crystal's structure and ground state.", "The gap in r²SCAN is typically 20 to 30% too narrow, by our tests."], "values": {"gap_slope_with_pressure_meV_per_GPa": 128, "gap_slope_with_log_volume_eV": -4.82, "least_direct_gap_slope_with_log_volume_eV": -4.69, "hydrostatic_bulk_modulus_GPa": 37.8}, "structure": {"cell": {"a": 11.674, "b": 8.439, "c": 6.188}, "sites": [["Rb", "4c", 0.0716, 0.25, 0.1369], ["Rb", "8d", 0.1438, 0.0076, 0.6913], ["P", "4c", 0.3856, 0.25, 0.7805], ["O", "4c", 0.2722, 0.25, 0.9119], ["O", "4c", 0.4875, 0.25, 0.9427], ["O", "8d", 0.1084, 0.5988, 0.1385]], "relaxed_in": "r²SCAN", "starting_structure": "a calculated one from the Materials Project"}, "ground_state": {"method": "r²SCAN", "program": "dft", "energy_above_hull_meV_per_atom": 0, "band_gap_eV": 4.42, "magnetic_order": "none"}, "notes_on_the_results": {"notes": ["With 2% less and more volume (steps of 0.02 in ln V), and the shape and atoms relaxed, the pressure changes by +0.80 and −0.71 GPa, which is a bulk modulus of 37.8 GPa. Each 1% of volume changes a by 0.28%, b by 0.38% and c by 0.35%.", "The r²SCAN gap changes by +96 meV when squeezed and by −97 meV when stretched, so dE/d ln V is −4.82 eV and dE/dP is 127.6 meV per GPa.", "The least direct gap changes by +94 meV when squeezed and by −94 meV when stretched, so its dE/d ln V is −4.69 eV and its dE/dP is 124.3 meV per GPa."]}, "run_times": {"this_property": ["r²SCAN relaxation in a fixed cell, 8 runs (32 atoms, 72 k-points): from 16 s (3 steps) to 31 s (4 steps) on 16 vCPUs (AMD EPYC), summing to 3.3 min.", "r²SCAN single point with band energies, 3 runs (32 atoms): from 17 s (16 k-points, bands at 34 k-points) to 19 s (18 k-points, bands at 35 k-points) on 16 vCPUs (AMD EPYC), summing to 54 s.", "Together these used 67 vCPU-minutes."]}}